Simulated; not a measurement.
{"formula": "Li2NiW2O8", "space_group": "P-1", "property": "dielectric response", "method": {"name": "r²SCAN+U (U = 2.4 eV on Ni and 3 eV on W) finite displacements for the vibrations and the Born charges, by forces and Berry phases, and HSE06 perturbation theory for the electronic permittivity, at 0 K, in its magnetic order", "program": "dft", "known_error": "In our tests of this method on magnetic insulators in which HSE06 gave a value, most of them with a U, the electronic permittivity was typically 5% from the measured one (12 crystals, whose mean errors reached 10%), and the static one typically 7% (15, many measured at room temperature, whose mean errors reached 21%)."}, "notes": ["Perturbation theory here doesn't take r²SCAN with spin, so the electronic permittivity is HSE06's, on the same structure.", "The indices and the reflectance, at normal incidence, hold well below the gap and above the vibrations, and the polarisability is by Clausius and Mossotti's relation. A single permittivity is a mean over directions, and the single index and the reflectance follow from the mean electronic permittivity. The principal indices are listed lowest first, and the birefringence is their spread.", "Tensors have x along a and y in the plane of a and b, and a Born tensor is that of the atom at its site's listed position, with a row for each direction of the field. An element's sites are numbered in the structure's order.", "The listed frequencies are harmonic, at Γ and transverse, with each degenerate set given once. Stability away from Γ wasn't calculated.", "The values leave out spin–orbit coupling.", "The remaining notes are on the crystal's structure and ground state.", "In our tests on oxides of divalent Mn or Ni, the gap in r²SCAN with a U was mostly too narrow, by up to 1.8 eV.", "r²SCAN+U can choose the wrong magnetic order, or give one to a crystal that really has none."], "structure": {"cell": {"a": 4.904, "b": 5.595, "c": 5.825, "alpha": 108.88, "beta": 91.48, "gamma": 115.45}, "sites": [["Li", "2i", 0.4684, 0.9315, 0.2549], ["Ni", "1a", 0, 0, 0], ["W", "2i", 0.2372, 0.4661, 0.6679], ["O", "2i", 0.012, 0.7526, 0.1883], ["O", "2i", 0.0484, 0.7211, 0.6683], ["O", "2i", 0.457, 0.2752, 0.5425], ["O", "2i", 0.466, 0.241, 0.0769]], "relaxed_in": "r²SCAN+U (U = 2.4 eV on Ni and 3 eV on W)", "starting_structure": "a measured one from the Crystallography Open Database"}, "values": {"static_permittivity": 13.2, "electronic_permittivity": 4.18, "ionic_permittivity": 9.03, "refractive_index": 2.05, "principal_refractive_indices": [2.001, 2.033, 2.101], "birefringence": 0.1, "reflectance_below_the_gap": 0.118, "electronic_polarisability_Å3_per_formula_unit": 16.5, "static_permittivity_tensor": [[15.7, 0.6, -0.8], [0.6, 12.3, 1.9], [-0.8, 1.9, 11.6]], "electronic_permittivity_tensor": [[4.34, 0.12, 0.08], [0.12, 4.05, 0.04], [0.08, 0.04, 4.17]], "born_charges_e": [{"site": "Li", "mean": 1.28, "tensor": [[1.23, -0.11, 0.03], [0.03, 1.46, 0.13], [-0.19, 0.2, 1.15]]}, {"site": "Ni", "mean": 2.59, "tensor": [[2.04, 0.42, -0.4], [0.03, 2.96, 0.17], [0.3, 0.23, 2.76]]}, {"site": "W", "mean": 5.74, "tensor": [[6.73, 0.29, 0.33], [0.28, 4.83, 0.03], [0.02, -0.15, 5.66]]}, {"site": "O1", "mean": -1.93, "tensor": [[-1.4, -0.67, 0.33], [-0.82, -2.84, 1.06], [0.4, 1.16, -1.56]]}, {"site": "O2", "mean": -2.32, "tensor": [[-2.86, 0.86, -0.7], [0.71, -1.57, -0.35], [-0.55, -0.26, -2.53]]}, {"site": "O3", "mean": -2.03, "tensor": [[-2.98, 0.25, 0.98], [0.32, -1.59, 0], [0.95, 0.07, -1.51]]}, {"site": "O4", "mean": -2.03, "tensor": [[-1.74, -0.83, -0.78], [-0.54, -1.76, -0.96], [-0.78, -1.13, -2.59]]}], "infrared_active_frequencies_cm-1": [173, 178, 215, 246, 271, 281, 297, 321, 357, 381, 388, 416, 457, 471, 551, 727, 801, 902], "permittivity_that_each_adds": [0.3, 1.02, 0.53, 0.81, 1.08, 0.84, 0.18, 0.42, 0.32, 0.86, 0.27, 0.41, 0.23, 0.22, 0.74, 0.33, 0.36, 0.1], "other_optical_frequencies_cm-1": [113, 142, 194, 224, 269, 282, 318, 343, 370, 395, 425, 447, 477, 554, 620, 758, 790, 917], "highest_polar_longitudinal_frequency_cm-1": 969}, "measured": ["Measured: highest zone-centre phonon 915 cm⁻¹ (powder, infrared absorption)."], "ground_state": {"method": "r²SCAN+U", "program": "dft", "energy_above_hull_meV_per_atom": 0, "magnetic_order": "antiferromagnetic"}, "notes_on_the_results": {"notes": ["Of the 9.03 that the ions add to the mean permittivity, 1.08 comes from the vibration at 271 cm⁻¹ (kinetic energy 60% O and 26% Li), 1.02 from that at 178 cm⁻¹ (63% Ni and 27% O) and 0.86 from that at 381 cm⁻¹ (47% Li and 47% O). The lowest vibration that adds 0.1 or more is at 173 cm⁻¹ (64% Ni, 16% W and 15% O), and adds 0.30. The polar vibrations' mean frequency, weighted by what each adds and taken over inverse squares, is 278 cm⁻¹.", "The lowest optical vibration's kinetic energy is 88% W, and the highest one's 96% O.", "The structure's symmetry forbids piezoelectricity.", "For comparison, the crystal was relaxed again and calculated wholly in PBEsol, with a U of 6.2 eV on Ni and 6.2 eV on W. Its volume there is the same. Its gap on the k-mesh is then 3.56 eV. That gives a mean electronic permittivity of 4.62 and a static one of 14.1, with the lowest vibration at 111 cm⁻¹. That relaxation, and any run in PBEsol with phonons or Berry phases, count in this record's times, but not in its values."]}, "run_times": {"this_property": ["r²SCAN+U finite-difference Γ-point phonons with their ground state (26 atoms, 36 k-points, spin-polarised): 45 min on 16 vCPUs (AMD EPYC).", "r²SCAN+U single point with Berry-phase polarisation, 30 runs (26 atoms, 48 k-points, spin-polarised): 2.3 to 15 min each on 4 vCPUs, summing to 3.1 h.", "r²SCAN+U single point with Berry-phase polarisation, 10 runs (26 atoms, 48 k-points, spin-polarised): 60 s to 3.0 min each on 16 vCPUs, summing to 19 min.", "HSE06 single point (26 atoms, 12 k-points, spin-polarised): 34 s on 16 vCPUs (Intel Xeon).", "HSE06 DFPT permittivity and Born charges with their ground state (26 atoms, 12 k-points, spin-polarised): 34 min on 16 vCPUs (Intel Xeon).", "PBEsol+U single point (26 atoms, 36 k-points, spin-polarised): 24 s on 4 vCPUs (Intel Xeon Platinum 8259CL).", "PBEsol+U single point (26 atoms, 160 k-points, spin-polarised): 4 s on one H100 GPU.", "PBEsol+U relaxation (26 atoms, 36 k-points, spin-polarised, 7 steps): 11 s on 16 vCPUs (AMD EPYC).", "PBEsol+U single point with band energies (26 atoms, 160 k-points, bands at 144 k-points, spin-polarised): 4.8 min on 4 vCPUs (AMD EPYC 7R43).", "PBEsol+U single point with band energies (26 atoms, 160 k-points, bands at 61 k-points, spin-polarised): 28 s on 16 vCPUs (AMD EPYC).", "PBEsol+U DFPT Γ-point phonons, permittivity and Born charges with their ground state (26 atoms, 36 k-points, 144-point k-mesh for the field's response in a reduced basis, spin-polarised): 28 min on 16 vCPUs (AMD EPYC).", "Together these used 46 vCPU-hours and 4 s of an H100."]}}